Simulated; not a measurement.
{"formula": "RbK2BiSe3", "space_group": "P2_13", "property": "refractive index and optical absorption", "method": {"name": "r²SCAN+rVV10 by independent particles, moved to HSE06's gap, without excitons, local fields, phonons or spin–orbit coupling", "program": "dft", "known_error": "In our tests on 54 crystals with direct gaps over 1.2 eV, it missed the refractive index measured below the gap by 3% on average, while Abbe numbers were about a quarter too high, and absorption near the edge was often only half the measured."}, "notes": ["If p, d or f levels of Bi form a band edge, spin–orbit coupling mixes them, which can brighten a weak or forbidden transition, though not one that parity forbids.", "The onsets share the error of HSE06's gap. In our tests on 56 compounds of Tl, Pb or Bi, HSE06 without spin–orbit coupling missed the measured gap by 0.5 eV on average, and was usually too wide.", "Coordinates of k are in the reciprocal axes of the conventional cell.", "The remaining notes are on the crystal's structure and ground state.", "Without spin–orbit coupling, the gap in r²SCAN+rVV10 of a compound of Pb, Bi or Po can be far wider than the real one, as it is in PbTe and Bi₂Te₃.", "With spin–orbit coupling a gap in r²SCAN+rVV10 is usually too narrow, so it needn't be nearer the real one than the gap without."], "caution": "Some of these results are doubtful; see the notes after them.", "structure": {"cell": {"a": 9.823}, "sites": [["Rb", "4a", 0.0712, 0.0712, 0.0712], ["K", "4a", 0.3144, 0.3144, 0.3144], ["K", "4a", 0.8207, 0.8207, 0.8207], ["Bi", "4a", 0.5348, 0.5348, 0.5348], ["Se", "12b", 0.0021, 0.2253, 0.3935]], "relaxed_in": "r²SCAN+rVV10", "starting_structure": "a calculated one from the Materials Project"}, "values": {"refractive_index_at_long_wavelengths": 2.2, "electronic_permittivity": 4.84, "refractive_index_at_589_nm": 2.39, "abbe_number": 6.9, "onset_of_direct_absorption_at_1_per_μm_eV": 3.0, "onset_above_band_gap_eV": 0.01, "onset_of_direct_absorption_at_10_per_μm_eV": 3.06, "direct_absorption_at_589_nm_per_μm": 0, "efficiency_of_an_ideal_solar_cell_0.5_μm_thick_by_direct_absorption_percent": 4.6}, "ground_state": {"method": "r²SCAN+rVV10", "program": "dft", "energy_above_hull_meV_per_atom": 0, "magnetic_order": "none"}, "notes_on_the_results": {"notes": ["Every transition is moved up by 0.49 eV, which makes the least direct gap 3.00 eV, as in HSE06. That is also its band gap, to within 0.02 eV.", "The transition across r²SCAN+rVV10's least direct gap, at a point near k = (0.34, 0.06, 0.04), is weak: its Kane energy 2|p|²/m is 0.03 eV, as a mean over polarisations. The first transition at that point whose mean Kane energy is 1 eV or more lies 0.31 eV higher. But absorption is strong just above that gap, so the transition across the least direct gap doesn't describe the edge.", "Up to 10 eV, the mean ε₂, smoothed by 0.1 eV, has peaks of 5.5 at 3.3 eV, 5.5 at 3.9 eV and 7.2 at 6.5 eV.", "Sunlight (AM1.5G) offers 1.9 mA/cm² above the band gap of 2.99 eV, of which a film 500 nm thick on a mirror, with no reflection at its front, absorbs 1.9. With only the radiative loss of a perfect absorber with that gap, a film's efficiency would be 4.6%.", "Spin–orbit coupling, which is left out, narrows the least direct gap by 0.38 eV, and may move the onsets by as much. The Abbe number would be lower, with the edge so near to blue light. A solar cell's efficiency could be far from this one.", "The remaining notes are on the crystal's structure and ground state.", "The ground state's band edges weren't searched for again with spin–orbit coupling, so its gap with that may be too wide."]}, "run_times": {"this_property": ["HSE06 single point with band energies (28 atoms, 3×3×3 k-mesh, bands at 6 k-points): 1.9 min on 32 vCPUs (AMD EPYC).", "r²SCAN+rVV10 single point with independent-particle optics (28 atoms, 3×3×3 k-mesh, 342 bands, k·p interpolation between the k-points): 91 s on 4 vCPUs (AMD EPYC).", "r²SCAN+rVV10 single point with independent-particle optics (28 atoms, 3×3×3 k-mesh, 1 k-point for the optics, 66 empty bands): 43 s on 16 vCPUs (AMD EPYC).", "Together these used 77 vCPU-minutes."]}}